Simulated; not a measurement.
{"formula": "C26H16N6", "space_group": "P-1", "property": "effective masses", "method": {"name": "r²SCAN+rVV10 without spin–orbit coupling or phonons, as the bare bands' conductivity masses, averaged over each edge's carriers at 300 K", "program": "The DFT code and BoltzTraP2 26.3.1"}, "notes": ["A carrier's mass is the harmonic mean over directions.", "The distance to the next band is the least at one k-point, among the states within 0.1 eV of the edge.", "Values are capped at 50 mₑ. A heavier mass is only rough, and the interpolation's noise can make it far too light.", "Coordinates of k are in the reciprocal axes of the conventional cell.", "The remaining notes are on the crystal's structure and ground state.", "In a crystal of molecules, the gap in r²SCAN+rVV10 was typically 35 to 45% narrower than by G₀W₀ in our tests."], "values": {"electron_mass_mₑ": 5.9, "electron_masses_by_direction_mₑ": {"along a": 2.1, "at 15° from the normal to the ac plane": 32, "at 3° from the normal to the ab plane": "over 50"}, "electron_density_of_states_mass_mₑ": 6.8, "effective_density_of_conduction_states_at_300_K_per_cm3": 4.4e+20, "conduction_bottom_at": "zone-boundary point k = (0, 0, 0.5)", "distance_to_the_next_conduction_band_eV": 0.89, "hole_mass_mₑ": 6.5, "hole_masses_by_direction_mₑ": {"at 4° from [011]": 2.5, "at 3° from [110]": 19, "at 17° from [1−11]": "over 50"}, "hole_density_of_states_mass_mₑ": 9.3, "effective_density_of_valence_states_at_300_K_per_cm3": 7.1e+20, "valence_top_at": "zone-boundary point k = (0, 0.5, 0)", "distance_to_the_next_valence_band_eV": 0.15}, "structure": {"cell": {"a": 7.33, "b": 7.395, "c": 10.785, "alpha": 105, "beta": 92.47, "gamma": 115.29}, "sites": [["C", "2i", 0.0291, 0.2154, 0.1231], ["C", "2i", 0.0693, 0.9566, 0.7113], ["C", "2i", 0.0728, 0.5954, 0.4048], ["C", "2i", 0.0809, 0.1514, 0.2241], ["C", "2i", 0.137, 0.4978, 0.5948], ["C", "2i", 0.1477, 0.6903, 0.3067], ["C", "2i", 0.1743, 0.8279, 0.9118], ["C", "2i", 0.1849, 0.3274, 0.0468], ["C", "2i", 0.21, 0.5939, 0.4999], ["C", "2i", 0.272, 1.0015, 0.7473], ["C", "2i", 0.324, 0.936, 0.8474], ["C", "2i", 0.3948, 0.4066, 0.1088], ["C", "2i", 0.4245, 0.6939, 0.5006], ["H", "2i", 0.027, 1.0054, 0.6328], ["H", "2i", 0.1629, 0.223, 0.9486], ["H", "2i", 0.1656, 0.4603, 0.0335], ["H", "2i", 0.2148, 0.7775, 0.99], ["H", "2i", 0.2382, 0.1837, 0.2525], ["H", "2i", 0.2417, 0.4973, 0.6687], ["H", "2i", 0.3888, 0.0872, 0.6979], ["H", "2i", 0.4813, 0.9678, 0.874], ["N", "2i", 0.2093, 0.7665, 0.2266], ["N", "2i", 0.4011, 0.2227, 0.4986], ["N", "2i", 0.4396, 0.5316, 0.8394]], "relaxed_in": "r²SCAN+rVV10", "starting_structure": "a measured one from the Crystallography Open Database"}, "ground_state": {"method": "r²SCAN+rVV10", "program": "dft", "energy_above_hull_meV_per_atom": 300, "magnetic_order": "none"}, "notes_on_the_results": {"notes": ["Electrons, whose edge lies at the zone-boundary point k = (0, 0, 0.5): 2.11 mₑ along a, 31.5 at 15° from the normal to the ac plane and 230 at 3° from the normal to the ab plane, with a harmonic mean of 5.87. Their density-of-states mass, with all bands and valleys, is 6.76 mₑ. At the edge's own wavevector, the next band lies 1.10 eV higher. Among the states within 0.1 eV of the edge, that vertical distance falls to about 0.89 eV.", "Holes, whose edge lies at the zone-boundary point k = (0, 0.5, 0): 2.48 mₑ at 4° from [011], 19.2 at 3° from [110] and 200 at 17° from [1−11], with a harmonic mean of 6.52. Their density-of-states mass, with all bands and valleys, is 9.32 mₑ. At the edge's own wavevector, the next band lies 0.37 eV lower. Among the states within 0.1 eV of the edge, that vertical distance falls to about 0.15 eV.", "The remaining notes are on the crystal's structure and ground state.", "Its volume ends 9% smaller than in the measured structure from which it began. The calculation leaves out thermal and zero-point expansion."], "on_the_method": {"known_error": "We have no test on crystals of molecules or on bands as narrow as its electrons' and holes', whose masses depend strongly on the functional, and whose real carriers often hop as small polarons."}}, "run_times": {"this_property": ["r²SCAN+rVV10 single point with band energies, 4 runs (48 atoms, 24 k-points): from 16 s (bands at 62 k-points) to 32 s (bands at 320 k-points) on 16 vCPUs (AMD EPYC), summing to 1.8 min.", "BoltzTraP2, band interpolation and Boltzmann transport (48 atoms, 5 bands, 327 irreducible k-points): 3 s on 4 vCPUs (Intel Xeon).", "Together these used 28 vCPU-minutes."]}}